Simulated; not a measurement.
{"formula": "CoPt12Zn3", "space_group": "P4/mmm", "property": "electric field gradients and quadrupole couplings", "method": {"name": "r²SCAN", "program": "dft", "known_error": "These runs use the DFT code's usual PAW data, as the ground state did."}, "notes": ["The gradients are for atoms at rest. Vzz is the tensor's principal value of largest size. A coupling is the size of eQVzz/h, for the isotope's tabulated quadrupole moment Q (Stone, IAEA, INDC(NDS)-0833, 2021). A site's number counts its element's sites in the structure's order.", "Spin–orbit coupling is left out, which can move the gradients at and beside Pt. In our tests it moved some heavy elements' by next to nothing, and Bi's in Bi₂Se₃ by over half.", "The gradients are those of the magnetic state, whose order, uneven filling of the orbitals or slight distortion can give a site a gradient or an asymmetry that the structure's symmetry forbids. Where it makes a site's atoms differ, the largest is given. An NQR line leaves out the hyperfine field of that order, which would split it.", "The remaining notes are on the crystal's structure and ground state.", "r²SCAN can give a metal moments that are too large, or that the real one lacks, and can choose the wrong order."], "caution": "Some of these results are doubtful; see the notes after them.", "values": {"sites": {"Co": {"Vzz_1e21_V_per_m2": -2.71, "asymmetry": 0.0, "isotope": "59Co", "quadrupole_coupling_size_MHz": 27.5, "highest_NQR_line_MHz": 5.9}, "Pt1": {"Vzz_1e21_V_per_m2": -8.51, "asymmetry": 0.0, "Vzz_axis": "along c"}, "Pt2": {"Vzz_1e21_V_per_m2": -8.57, "asymmetry": 0.0, "Vzz_axis": "along c"}, "Pt3": {"Vzz_1e21_V_per_m2": -7.75, "asymmetry": 0.0, "Vzz_axis": "along c"}, "Pt4": {"Vzz_1e21_V_per_m2": -7.73, "asymmetry": 0.04, "Vzz_axis": "at right angles to c"}, "Pt5": {"Vzz_1e21_V_per_m2": -7.46, "asymmetry": 0.08, "Vzz_axis": "at right angles to c"}, "Zn1": {"Vzz_1e21_V_per_m2": 0.01}, "Zn2": {"Vzz_1e21_V_per_m2": 0.15, "asymmetry": 0.0, "isotope": "67Zn", "quadrupole_coupling_size_MHz": 0.428, "highest_NQR_line_MHz": 0.129}}}, "structure": {"cell": {"a": 3.885, "c": 15.571}, "sites": [["Co", "1a", 0, 0, 0], ["Pt", "1c", 0.5, 0.5, 0], ["Pt", "1d", 0.5, 0.5, 0.5], ["Pt", "2h", 0.5, 0.5, 0.2486], ["Pt", "4i", 0, 0.5, 0.1229], ["Pt", "4i", 0, 0.5, 0.3744], ["Zn", "1b", 0, 0, 0.5], ["Zn", "2g", 0, 0, 0.2499]], "relaxed_in": "r²SCAN", "starting_structure": "a calculated one from the Alexandria database"}, "ground_state": {"method": "r²SCAN", "program": "dft", "energy_above_hull_meV_per_atom": 0, "magnetic_order": "antiferromagnetic"}, "notes_on_the_results": {"notes": ["At Pt2, a coarser mesh of k-points changes the gradient by 5%.", "By Löwdin's projections in the DFT code, Pt1's d orbitals hold 8.99 electrons, and dxy + dx²−y² − (dxz + dyz)/2 − dz² is +0.06, with z along the axis of Vzz; Pt2's d orbitals hold 9.05 electrons, and dxy + dx²−y² − (dxz + dyz)/2 − dz² is +0.12, with z along the axis of Vzz; Pt3's d orbitals hold 9.06 electrons, and dxy + dx²−y² − (dxz + dyz)/2 − dz² is +0.11, with z along the axis of Vzz. These counts move charge from anions to cations, so they compare only between sites with like neighbours, and to about 0.03 electron. A positive imbalance makes Vzz more positive, but uneven p orbitals, which aren't counted, often outweigh it.", "The gradient at Pt1, Pt2, Pt3, Pt4 and Pt5 is what is left of large parts that cancel.", "At Co, Zn1 and Zn2, a coarser mesh of k-points may change the gradient by up to a quarter, or by 0.04 × 10²¹ V/m² where it is small.", "We haven't compared a gradient at Pt1, Pt2, Pt3, Pt4 and Pt5 with measurement, so the known error doesn't cover it.", "At Zn1 the asymmetry comes out as 0.00, and 67Zn's coupling and highest NQR line as 0.036 and 0.011 MHz. Only Vzz is given as a value, and it shows only that the gradient is near zero, since in a metal so small a one may be mostly the k-mesh's noise."]}, "run_times": {"this_property": ["r²SCAN single point with electric field gradients (32 atoms, 256 k-points, spin-polarised): 84 s on 16 vCPUs (Intel Xeon).", "r²SCAN single point with electric field gradients on a coarser k-mesh as a check, 3 runs (32 atoms, 128 k-points, spin-polarised): 81 s to 2.8 min each on 16 vCPUs (Intel Xeon), summing to 5.7 min.", "r²SCAN search for the lowest filling of the orbitals with electric field gradients on a coarser k-mesh as a check (32 atoms, 128 k-points, spin-polarised): 12 min on 16 vCPUs (Intel Xeon).", "r²SCAN single point (32 atoms, 576 k-points, spin-polarised): 2.9 min on 16 vCPUs (AMD EPYC).", "Together these used 5.9 vCPU-hours."]}}